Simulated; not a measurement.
{"formula": "AlGe", "space_group": "Cm", "property": "orbital make-up of the electronic states", "method": {"name": "r²SCAN, with Löwdin's projections of the states", "program": "our DFT code", "known_error": "In our tests on 61 crystals, our DFT code and VASP agreed within 0.05 eV on a centre and 1 point on a share nine times in ten, but another choice of orbitals often changes a share by 10 to 60% of itself, and typically moves a centre by 0.1 eV, or by 0.3 for an early metal's d and 0.7 for a metal's p."}, "notes": ["Our DFT code projects the states on free atoms' orbitals, made orthogonal by Löwdin's method, and our own script averages over energy, so counts and shares are approximate.", "A shell's centre is the mean energy of the middle 80% of its filled states, over all its element's atoms, and its marks are the means around their 10% and 90% points. Its count includes its share of the bonds, so a formally empty shell has one too.", "Energies are from the Fermi level, and states are counted down to −17 eV. A shell may have gaps between its marks, so its centre is a mean and needn't be a level. Weight in a distant band can pull a mark far out, and the centre too.", "Densities of states are of both spins, and are converged to about 5%, except beside narrow peaks and in dips. Those at the Fermi level are averaged over about 0.1 eV, so beside a steep edge they take in its tail.", "The rest of the states lies in shells that aren't named, such as most elements' outer s, or in no orbital, as between the atoms."], "values": {"filled_shells": {"Al 3p": {"electrons_per_atom": 1.8, "centre_eV": -4.84, "lower_mark_eV": -10.4, "upper_mark_eV": -1.2}, "Ge 4s": {"electrons_per_atom": 1.4, "centre_eV": -8.52, "lower_mark_eV": -11.2, "upper_mark_eV": -3.0}, "Ge 4p": {"electrons_per_atom": 2.9, "centre_eV": -3.28, "lower_mark_eV": -7.2, "upper_mark_eV": -0.8}}, "states_at_the_fermi_level_per_eV_per_atom": 0.22, "mean_states_per_eV_per_atom_in_ranges_from_the_fermi_level": {"−1.5 to 0 eV": 0.34, "−0.3 to 0 eV": 0.27, "0 to 0.3 eV": 0.2, "0 to 1.5 eV": 0.28}, "shares_at_the_fermi_level_percent": {"Ge 4p": 62, "Al 3p": 21, "Ge 4s": 7, "the rest": 11}, "states_at_the_fermi_level_per_eV_per_atom_of_its_element": {"Al 3p": 0.091, "Ge 4s": 0.03, "Ge 4p": 0.27}}, "structure": {"cell": {"a": 7.986, "b": 2.946, "c": 10.445, "beta": 100.4}, "sites": [["Al", "2a", 0, 0, 0], ["Al", "2a", 0.1269, 0, 0.6669], ["Al", "2a", 0.2875, 0, 0.3331], ["Ge", "2a", 0.4274, 0, 0.7854], ["Ge", "2a", 0.5875, 0, 0.452], ["Ge", "2a", 0.7556, 0, 0.1187]], "relaxed_in": "r²SCAN", "starting_structure": "a calculated one from the Alexandria database"}, "ground_state": {"method": "r²SCAN", "program": "our DFT code", "energy_above_hull_meV_per_atom": 106, "magnetic_order": "none"}, "notes_on_the_results": {"notes": ["Within 1.5 eV of the Fermi level the density of states, per eV and atom and averaged over about 0.1 eV, is highest (0.42) at −0.80 eV. Within 1.5 eV of the Fermi level it is lowest (0.19) at +0.25 eV."]}, "run_times": {"this_property": ["Our DFT code, r²SCAN single point with density of states (6 atoms, 676 k-points, 4,032-point k-mesh for the density of states): 94 s on 16 vCPUs (Intel Xeon)."]}}